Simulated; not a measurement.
{"formula": "HgTe", "space_group": "P3_221", "property": "point defect", "of": {"defect": "Hg on Te's site"}, "method": {"name": "r²SCAN+rVV10 supercell at one k-point, searched from several starting structures in PBEsol, corrected for its size, and set against HSE06's band edges", "program": "VASP 6.6.1, with our DFT code for the band edges and the permittivity, and pydefect 0.10.1 for the correction", "known_error": "This sort of defect wasn't checked systematically, but donors' levels deeper than 0.1 eV were 0.4 eV from measured ones on average, and anion vacancies' 0.6 eV; formation energies were 0.5 eV off for Schottky and Frenkel pairs, nearly all in halides, and a like calculation of neutral oxygen vacancies was 0.8 eV off."}, "notes": ["Charges from 0 to −4 were calculated, in a supercell of 54 atoms whose images lie 13.0 Å apart. There, at one mean-value k-point, away from Γ, VASP relaxed 14 defect structures with PBEsol, and then, with r²SCAN+rVV10, the best at each charge that the defect held. A relaxation stops, often at its first step in the second functional, once it is predicted to gain under 4 meV more in the first or 8 meV in the second, and that gain is counted. One that runs out of steps may have up to 50 meV left. The size correction (after Kumagai and Oba) uses a static permittivity of 28 to 42 by axis.", "The remaining notes are on the crystal's structure and ground state.", "Without spin–orbit coupling, a narrow gap in r²SCAN+rVV10 of a compound of Sb, Te, Hg or Tl can be too wide as well as too narrow."], "caution": "Some of these results are doubtful; see the notes after them.", "structure": {"cell": {"a": 4.558, "c": 10.284}, "sites": [["Hg", "3a", 0.3374, 0, "2/3"], ["Te", "3b", 0.4695, 0, "1/6"]], "relaxed_in": "r²SCAN+rVV10", "starting_structure": "a calculated one from the Materials Project"}, "values": {"host_band_gap_eV": 0.95, "stable_charges": null, "transition_levels": [{"charges": "0/-2", "above_valence_band_eV": 0.76, "below_conduction_band_eV": 0.2}], "formation_energy_with_fermi_level_at_valence_band_top_eV": {"0": 0.81, "-1": 1.68, "-2": 2.32, "-3": 3.61, "-4": 4.58}, "formation_energy_with_fermi_level_in_mid_gap_eV": 0.81, "growth_for_these_energies": {"favours_the_defect": "most", "chemical_potentials_from_elements_at_0_K_eV": {"Hg": 0.0, "Te": -0.3}, "in_equilibrium_with": ["elemental Hg"]}, "opposite_growth": {"chemical_potentials_from_elements_at_0_K_eV": {"Hg": -0.3, "Te": 0.0}, "in_equilibrium_with": ["elemental Te"], "adds_to_formation_energy_eV": 0.61}, "capture_of_a_carrier": {"charge_before": -2, "captures": "hole", "zero_phonon_line_eV": 0.64, "relaxation_energy_eV": 0.18, "mean_phonon_energy_meV": 8, "huang_rhys_factor": 22.6, "classical_barrier_to_nonradiative_capture_eV": 0.3, "emission_peak_if_radiative_eV": 0.46, "emission_width_at_300_K_eV": 0.23}}, "ground_state": {"method": "r²SCAN+rVV10", "program": "our DFT code", "energy_above_hull_meV_per_atom": 9, "magnetic_order": "none"}, "notes_on_the_results": {"notes": ["Aligned by the mean electrostatic potential, HSE06's valence-band top lies 0.18 eV below r²SCAN+rVV10's, and its conduction-band bottom 0.11 eV above r²SCAN+rVV10's, whose gap is 0.66 eV with the supercell's settings. These values leave out spin–orbit coupling, which narrows the ground state's gap by 0.04 eV. Unless it is said below, a deep level stays put while those edges move, so its depth changes by that edge's shift.", "The level (0/−2) takes more than one electron at once (negative U), and there the charge −1 lies 0.12 eV higher.", "At a charge of −2, it has 6 Hg at 2.99 to 3.32 Å, where Te had 4 Hg at 2.73 to 3.19 Å, and lies 0.8 Å off the site, and 2 Hg atoms have moved 0.6 to 0.8 Å off their sites. At a charge of 0, it has 6 Hg at 3.02 to 3.44 Å, where Te had 4 Hg at 2.73 to 3.19 Å, and lies 0.7 Å off the site, and one Hg atom has moved 1.2 Å off its site.", "At a charge of −4 it or the atoms near it can rearrange, but the best such structure that was found misses being stable by 0.35 eV where it comes nearest: it has 5 Hg at 2.69 to 3.03 Å, where Te had 4 Hg at 2.73 to 3.19 Å, and lies 0.5 Å off the site, and 2 Hg atoms have moved 0.6 to 0.8 Å off their sites.", "At a charge of −2 the defect can capture a hole from the valence-band top, which frees 0.64 eV. The atoms then move, by 6.2 amu^½ Å in mass-weighted distance, and give 0.18 eV to phonons, so the emission peaks at 0.46 eV. Of that relaxation, 0.04 eV is the correction for the cell's size, mostly for the ions' polarisation beyond it. The motion and its forces are only those within the cell. By the forces that set off that motion, the phonons' mean energy is 8 meV, and so the Huang–Rhys factor is 23. That makes the band 0.09 eV wide at half its height in the cold, and 0.23 eV at 300 K. The two states' parabolas cross 0.30 eV up, which is the classical barrier to capture without light. Any error in HSE06's gap passes into these energies. This capture is at the level (−1/−2), 0.64 eV above the valence-band top and 0.31 eV below the conduction-band bottom. That isn't among the levels above, since the state at a charge of −1 misses being stable by 0.12 eV where it comes nearest. In that state, with one unpaired electron and 72% of the atoms' spin on two Hg and four Te, it has 6 Hg at 3.03 to 3.38 Å, where Te had 4 Hg at 2.73 to 3.19 Å, and lies 0.9 Å off the site, and 2 Hg atoms have moved 0.7 to 0.9 Å off their sites. Stiff modes rule the phonons' mean energy, so the Huang–Rhys factor is a lower bound. In our tests in GaN, this method's emission peaks were 0.15 to 0.9 eV too low.", "No run was made at a positive charge, since the search stops where PBEsol shows no level of the defect's own for more holes, so such a state isn't ruled out. That near the conduction-band bottom, and at so high a charge, (0/−2) may not lie in the gap at all, given the error of the correction for the cell's size.", "A separate search, for the crystal's doping limits, found this defect lower, with a formation energy at the valence-band top of −0.07 eV at a charge of +2 and 0.52 eV at +1. So which charges are stable isn't settled, nor is any level or energy that this undercuts.", "These numbers aren't settled, and are only for information. The charges that came out stable are 0 and −2.", "At a charge of −3, where it isn't stable, the last carriers may be the band's own, which only so small a cell holds near the defect. Only the nearest neighbours are listed, so longer bonds may be left out.", "The remaining notes are on the crystal's structure and ground state.", "The crystal lies 9 meV per atom above another structure of this formula, a measured one (COD 1537778) in space group F-43m."]}, "run_times": {"this_property": ["Our DFT code, r²SCAN single point, 2 runs (6 atoms): 9 s (75 k-points) and 18 s (243 k-points) on 4 vCPUs (Intel Xeon Platinum 8488C).", "Our DFT code, r²SCAN single point with band energies, 3 runs (6 atoms, 144 k-points): from 12 s (bands at 18 k-points) to 29 s (bands at 113 k-points) on 4 vCPUs, summing to 59 s.", "Our DFT code, HSE06 single point with band energies (6 atoms, 108 k-points, bands at 4 k-points): 56 s on 16 vCPUs (AMD EPYC).", "Our DFT code, r²SCAN DFPT Γ-point phonons, permittivity and Born charges with their ground state (6 atoms, 144 k-points, 576-point k-mesh for the density and further k-points of its own for the field's response): 76 s on 16 vCPUs (AMD EPYC).", "pydefect, finite-size charge corrections, 17 runs: 2 to 3 s each on 4 vCPUs, summing to 36 s.", "Its runs, timed or not, include those on the perfect crystal, and any on an element, but not those behind its hull of competing phases."]}}